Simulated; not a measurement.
{"formula": "NaSn(CO3)(PO4)", "space_group": "P2_1/m", "property": "spin–orbit splittings at the band edges", "method": {"name": "r²SCAN with spin–orbit coupling", "program": "dft", "known_error": "In our tests on 11 semiconductors with no atom heavier than tellurium, r²SCAN's split-off energies were typically 5% under the measured ones (in Carrier and Wei, arXiv:cond-mat/0403409), while its gaps are usually too narrow, and its spin splittings have had only one test against measurement (Sakano et al., arXiv:1205.3005)."}, "notes": ["The bands, and so the gap, were made self-consistent with spin–orbit coupling, with no atom moved.", "The crystal has an inversion, which with time reversal keeps every level twofold, so no band's spins are split.", "Coordinates of k are in the reciprocal axes of the conventional cell.", "The remaining notes are on the crystal's structure and ground state.", "The gap in r²SCAN is typically 20 to 30% too narrow, by our tests."], "caution": "The crystal's structure or ground state is in some doubt; see the notes after the results.", "structure": {"cell": {"a": 5.009, "b": 6.489, "c": 9.135, "beta": 88.77}, "sites": [["Na", "2e", 0.0737, 0.25, 0.1126], ["Sn", "2e", 0.7608, 0.25, 0.6628], ["C", "2e", 0.6077, 0.25, 0.927], ["P", "2e", 0.2848, 0.25, 0.4266], ["O", "2e", 0.1277, 0.25, 0.5713], ["O", "2e", 0.4478, 0.25, 0.8153], ["O", "2e", 0.5825, 0.25, 0.4656], ["O", "2e", 0.5365, 0.25, 0.0569], ["O", "2e", 0.8658, 0.25, 0.885], ["O", "4f", 0.2177, 0.0648, 0.3295]], "relaxed_in": "r²SCAN", "starting_structure": "a calculated one from the Materials Project"}, "values": {"r²SCAN_gap_without_the_coupling_eV": 4.2, "r²SCAN_gap_with_the_coupling_eV": 4.21, "valence_top_at": "zone-boundary point k = (0.5, 0, 0.5)", "conduction_bottom_at": "Γ", "valence_spin_splitting_meV": 0, "valence_spin_splitting_coefficient_α_eV_Å": 0, "conduction_spin_splitting_meV": 0, "conduction_spin_splitting_coefficient_α_eV_Å": 0}, "ground_state": {"method": "r²SCAN", "program": "dft", "energy_above_hull_meV_per_atom": 33, "magnetic_order": "none"}, "notes_on_the_results": {"notes": ["Without the coupling, neither edge is a threefold level that lies clear of the other bands, so no split-off energy is given.", "The remaining notes are on the crystal's structure and ground state.", "The crystal's relaxation moved far from the starting structure."]}, "run_times": {"this_property": ["r²SCAN+SOC single point with band energies (22 atoms, 36 k-points, with a search for the band edges over many further k-points): 23 s on 16 vCPUs (Intel Xeon)."]}}